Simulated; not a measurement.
{"material": "monolayer PtS₂ on Cr(110)", "family": "contacts to monolayer semiconductors", "design": {"channel": "PtS2", "contact": "Cr", "face": null}, "system": "monolayer PtS₂ on Cr(110)", "channel": "PtS₂", "contact": "Cr", "contact_structure": "bcc", "contact_face": "(110)", "method": "One unstrained sheet on a slab of the contact, relaxed in r²SCAN+rVV10 by our DFT code, with 0.1 eV of Gaussian smearing, from a structure that the learned potential PET-MAD had chosen and relaxed. The free sheet's HSE06 band edges, with spin–orbit shifts from r²SCAN in VASP, are placed by the electrostatic potential at the sheet's innermost atoms. The values are the cells' weighted mean.", "check_against_measurements": {"summary": "Against published spectra of 18 monolayers on clean conductors (such as those of Bruix et al.), hole barriers were 0.20 eV off (root mean square, and 0.64 at worst), and the change from one channel to another 0.13 eV off, while three monolayer transistors' electron barriers (Xing et al. and Liu et al.) were 0.16 to 0.63 eV under the calculated ones. The change from one contact to another is much less sure: in those spectra it was 0.23 eV off, no better than predicting no change (0.20), and in devices, mostly of thicker flakes that were calculated as one sheet, it was 0.34 eV off against 0.42, a gain that rests on one laboratory's series, with only 5 of 14 large calculated changes measured at half their size or more. One more measured contact gave no result, as its relaxation didn't settle. A later comparison, with one spectrum each of MoSSe, WSSe, PtTe₂, phosphorene, arsenene and PbI₂ (such as that of Sakano et al.), was worse: their hole barriers were 0.38 eV off (0.73 for phosphorene), and a change of channel 0.41 eV, against 0.73 for predicting none. Beyond those, only the dichalcogenides of Mo and W, PtSe₂, InSe and GaSe were compared. The other properties, the metallic compounds and most of the other contacts weren't.", "properties": {"electron barrier": {"bar": "missed, with an error of 0.23 eV in a change of contact in spectra, against 0.20 for predicting no change, though it met the bar in devices and, over all the spectra, for a change of channel", "least_change_taken_as_resolved": "0.45 eV"}, "hole barrier": {"bar": "missed, with an error of 0.23 eV in a change of contact in spectra, against 0.20 for predicting no change, though it met the bar in devices and, over all the spectra, for a change of channel", "least_change_taken_as_resolved": "0.45 eV"}}, "failed": {"a barrier's change between two contacts, against spectra": "an error in a change of 0.23 eV, against a bar of 0.40 and 0.20 for predicting no change, though it beat that against devices"}}, "limits": "This is an ideal, clean and static contact to an undoped sheet, unlike a metal that is evaporated straight onto one. The free sheet's edges are moved rigidly, which leaves out the contact's screening of the gap and the mixing of their states. Barriers read from transistors can be far lower. Only pure Fe, Co and Ni have spin, and no charge density wave is looked for, though a contact's free top layer can relax into one. The sheet can shift one thin slab's work function by up to about 0.3 eV.", "caution": "Some of these results are doubtful; see the notes after them.", "definitions": "The electron barrier is the sheet's conduction edge less the Fermi level, and the hole barrier the Fermi level less its valence edge. The spacing is between the two facing planes of atoms. The work of separation parts the two without letting either relax.", "free_sheet": {"structure": "1T", "lattice_A": [3.523, 3.523], "ionisation_energy_eV": 6.964, "electron_affinity_eV": 4.313}, "values": {"electron_barrier_eV": 1.381, "hole_barrier_eV": 1.269, "work_function_of_slab_underside_eV": 4.936, "vacuum_level_change_on_adding_sheet_eV": 0.491, "rigid_work_of_separation_J_per_m2": 2.621, "spacing_between_outer_planes_A": 1.991}, "cells": [{"contact_thickness": "5 planes", "contact_strains": [0.0191, -0.0015], "area_A2": 86.0, "weight": 0.5, "values": {"electron_barrier_eV": 1.379, "hole_barrier_eV": 1.271, "work_function_of_slab_underside_eV": 4.925, "vacuum_level_change_on_adding_sheet_eV": 0.503, "rigid_work_of_separation_J_per_m2": 2.633, "spacing_between_outer_planes_A": 1.99}, "largest_force_eV_per_A": 0.021, "structure_from_learned_potential": {"cell_A": [[-1.762, 9.154, 0.0], [-8.808, -3.051, 0.0], [0.0, 0.0, 26.482]], "symbols": ["Pt", "S", "S", "Pt", "S", "S", "Pt", "S", "S", "Pt", "S", "S", "Pt", "S", "S", "Pt", "S", "S", "Pt", "S", "S", "Pt", "S", "S", "Cr", "Cr", "Cr", "Cr", "Cr", "Cr", "Cr", "Cr", "Cr", "Cr", "Cr", "Cr", "Cr", "Cr", "Cr", "Cr", "Cr", "Cr", "Cr", "Cr", "Cr", "Cr", "Cr", "Cr", "Cr", "Cr", "Cr", "Cr", "Cr", "Cr", "Cr", "Cr", "Cr", "Cr", "Cr", "Cr", "Cr", "Cr", "Cr", "Cr", "Cr", "Cr", "Cr", "Cr", "Cr", "Cr", "Cr", "Cr", "Cr", "Cr", "Cr", "Cr", "Cr", "Cr", "Cr", "Cr", "Cr", "Cr", "Cr", "Cr", "Cr", "Cr", "Cr", "Cr", "Cr", "Cr", "Cr", "Cr", "Cr", "Cr", "Cr", "Cr", "Cr", "Cr", "Cr"], "positions_A": [[-7.162, -0.357, 18.081], [-7.22, 1.63, 19.379], [-5.456, 0.648, 16.766], [-8.939, 2.689, 18.141], [-8.962, 4.755, 19.482], [-7.15, 3.754, 16.983], [-3.626, -0.313, 18.138], [-3.581, 1.699, 19.374], [-1.782, 0.716, 16.618], [-5.38, 2.71, 18.199], [-5.344, 4.717, 19.475], [-3.653, 3.738, 16.714], [-7.15, 5.759, 18.282], [-7.18, 7.833, 19.482], [-5.412, 6.759, 16.98], [-0.099, -0.327, 18.079], [-0.14, 1.711, 19.353], [1.682, 0.66, 16.79], [-1.87, 2.705, 18.066], [-1.851, 4.692, 19.372], [-0.103, 3.622, 16.618], [-3.624, 5.75, 18.197], [-3.609, 7.884, 19.379], [-1.876, 6.846, 16.768], [-3.174, 6.719, 14.824], [-2.118, 4.454, 14.835], [-1.04, 2.227, 14.868], [-0.011, 0.026, 14.947], [-5.626, 6.521, 14.805], [-4.609, 4.288, 14.758], [-3.508, 2.05, 14.836], [-2.494, -0.208, 14.737], [-8.062, 6.283, 14.771], [-7.051, 4.052, 14.806], [-5.998, 1.83, 14.82], [-4.9, -0.404, 14.802], [-9.499, 3.837, 14.802], [-8.466, 1.653, 14.738], [-7.427, -0.613, 14.948], [-2.466, 7.933, 12.882], [-1.409, 5.696, 12.882], [-9.16, 0.407, 12.882], [-8.104, -1.831, 12.882], [-4.933, 7.73, 12.882], [-3.876, 5.492, 12.882], [-2.819, 3.255, 12.882], [-1.762, 1.017, 12.882], [-5.637, -1.627, 12.882], [-6.342, 5.289, 12.882], [-5.285, 3.051, 12.882], [-4.228, 0.814, 12.882], [-8.808, 5.085, 12.882], [-7.751, 2.848, 12.882], [-6.694, 0.61, 12.882], [0.0, 0.0, 10.869], [-9.513, 3.865, 10.869], [-8.456, 1.627, 10.869], [-7.399, -0.61, 10.869], [-2.466, -0.203, 10.869], [-3.171, 6.713, 10.869], [-2.114, 4.475, 10.869], [-1.057, 2.238, 10.869], [-4.933, -0.407, 10.869], [-5.637, 6.509, 10.869], [-4.58, 4.272, 10.869], [-3.523, 2.034, 10.869], [-8.104, 6.306, 10.869], [-7.047, 4.068, 10.869], [-5.99, 1.831, 10.869], [-8.104, -1.831, 8.878], [-8.808, 5.085, 8.878], [-7.751, 2.848, 8.878], [-6.694, 0.61, 8.878], [-1.762, 1.017, 8.878], [-2.466, 7.933, 8.878], [-1.409, 5.696, 8.878], [-9.16, 0.407, 8.878], [-4.228, 0.814, 8.878], [-4.933, 7.73, 8.878], [-3.876, 5.492, 8.878], [-2.819, 3.255, 8.878], [-5.637, -1.627, 8.878], [-6.342, 5.289, 8.878], [-5.285, 3.051, 8.878], [-7.399, -0.61, 7.0], [-8.104, 6.306, 7.0], [-7.047, 4.068, 7.0], [-5.99, 1.831, 7.0], [-1.057, 2.238, 7.0], [0.0, 0.0, 7.0], [-9.513, 3.865, 7.0], [-8.456, 1.627, 7.0], [-3.523, 2.034, 7.0], [-2.466, -0.203, 7.0], [-3.171, 6.713, 7.0], [-2.114, 4.475, 7.0], [-4.933, -0.407, 7.0], [-5.637, 6.509, 7.0], [-4.58, 4.272, 7.0]]}, "structure_after_dft": {"cell_A": [[-1.762, 9.154, 0.0], [-8.808, -3.051, 0.0], [0.0, 0.0, 26.482]], "symbols": ["Pt", "S", "S", "Pt", "S", "S", "Pt", "S", "S", "Pt", "S", "S", "Pt", "S", "S", "Pt", "S", "S", "Pt", "S", "S", "Pt", "S", "S", "Cr", "Cr", "Cr", "Cr", "Cr", "Cr", "Cr", "Cr", "Cr", "Cr", "Cr", "Cr", "Cr", "Cr", "Cr", "Cr", "Cr", "Cr", "Cr", "Cr", "Cr", "Cr", "Cr", "Cr", "Cr", "Cr", "Cr", "Cr", "Cr", "Cr", "Cr", "Cr", "Cr", "Cr", "Cr", "Cr", "Cr", "Cr", "Cr", "Cr", "Cr", "Cr", "Cr", "Cr", "Cr", "Cr", "Cr", "Cr", "Cr", "Cr", "Cr", "Cr", "Cr", "Cr", "Cr", "Cr", "Cr", "Cr", "Cr", "Cr", "Cr", "Cr", "Cr", "Cr", "Cr", "Cr", "Cr", "Cr", "Cr", "Cr", "Cr", "Cr", "Cr", "Cr", "Cr"], "positions_A": [[-7.186, -0.358, 18.089], [-7.265, 1.626, 19.369], [-5.48, 0.64, 16.787], [-8.95, 2.672, 18.095], [-8.977, 4.727, 19.426], [-7.173, 3.733, 16.951], [-3.629, -0.32, 18.098], [-3.572, 1.698, 19.33], [-1.749, 0.695, 16.627], [-5.41, 2.701, 18.186], [-5.374, 4.712, 19.422], [-3.726, 3.755, 16.759], [-7.161, 5.747, 18.211], [-7.188, 7.83, 19.429], [-5.419, 6.765, 16.957], [-0.121, -0.329, 18.089], [-0.191, 1.727, 19.329], [1.664, 0.657, 16.814], [-1.887, 2.706, 18.0], [-1.86, 4.667, 19.332], [-0.076, 3.599, 16.625], [-3.646, 5.752, 18.19], [-3.639, 7.902, 19.369], [-1.9, 6.849, 16.785], [-3.157, 6.726, 14.79], [-2.13, 4.466, 14.757], [-1.056, 2.236, 14.887], [0.016, 0.013, 14.901], [-5.623, 6.534, 14.778], [-4.585, 4.275, 14.775], [-3.523, 2.056, 14.759], [-2.48, -0.177, 14.735], [-8.089, 6.298, 14.78], [-7.062, 4.043, 14.776], [-5.994, 1.812, 14.792], [-4.899, -0.393, 14.805], [-9.509, 3.83, 14.805], [-8.483, 1.624, 14.737], [-7.401, -0.63, 14.901], [-2.466, 7.933, 12.87], [-1.409, 5.696, 12.87], [-9.16, 0.407, 12.87], [-8.104, -1.831, 12.87], [-4.933, 7.73, 12.87], [-3.876, 5.492, 12.87], [-2.819, 3.255, 12.87], [-1.762, 1.017, 12.87], [-5.637, -1.627, 12.87], [-6.342, 5.289, 12.87], [-5.285, 3.051, 12.87], [-4.228, 0.814, 12.87], [-8.808, 5.085, 12.87], [-7.751, 2.848, 12.87], [-6.694, 0.61, 12.87], [0.0, 0.0, 10.888], [-9.513, 3.865, 10.888], [-8.456, 1.627, 10.888], [-7.399, -0.61, 10.888], [-2.466, -0.203, 10.888], [-3.171, 6.713, 10.888], [-2.114, 4.475, 10.888], [-1.057, 2.238, 10.888], [-4.933, -0.407, 10.888], [-5.637, 6.509, 10.888], [-4.58, 4.272, 10.888], [-3.523, 2.034, 10.888], [-8.104, 6.306, 10.888], [-7.047, 4.068, 10.888], [-5.99, 1.831, 10.888], [-8.104, -1.831, 8.892], [-8.808, 5.085, 8.892], [-7.751, 2.848, 8.892], [-6.694, 0.61, 8.892], [-1.762, 1.017, 8.892], [-2.466, 7.933, 8.892], [-1.409, 5.696, 8.892], [-9.16, 0.407, 8.892], [-4.228, 0.814, 8.892], [-4.933, 7.73, 8.892], [-3.876, 5.492, 8.892], [-2.819, 3.255, 8.892], [-5.637, -1.627, 8.892], [-6.342, 5.289, 8.892], [-5.285, 3.051, 8.892], [-7.399, -0.61, 7.013], [-8.104, 6.306, 7.013], [-7.047, 4.068, 7.013], [-5.99, 1.831, 7.013], [-1.057, 2.238, 7.013], [0.0, 0.0, 7.013], [-9.513, 3.865, 7.013], [-8.456, 1.627, 7.013], [-3.523, 2.034, 7.013], [-2.466, -0.203, 7.013], [-3.171, 6.713, 7.013], [-2.114, 4.475, 7.013], [-4.933, -0.407, 7.013], [-5.637, 6.509, 7.013], [-4.58, 4.272, 7.013]]}}, {"contact_thickness": "6 planes", "contact_strains": [0.0191, -0.0015], "area_A2": 86.0, "weight": 0.5, "values": {"electron_barrier_eV": 1.383, "hole_barrier_eV": 1.267, "work_function_of_slab_underside_eV": 4.947, "vacuum_level_change_on_adding_sheet_eV": 0.48, "rigid_work_of_separation_J_per_m2": 2.608, "spacing_between_outer_planes_A": 1.992}, "largest_force_eV_per_A": 0.018, "structure_from_learned_potential": {"cell_A": [[-1.762, 9.154, 0.0], [-8.808, -3.051, 0.0], [0.0, 0.0, 28.479]], "symbols": ["Pt", "S", "S", "Pt", "S", "S", "Pt", "S", "S", "Pt", "S", "S", "Pt", "S", "S", "Pt", "S", "S", "Pt", "S", "S", "Pt", "S", "S", "Cr", "Cr", "Cr", "Cr", "Cr", "Cr", "Cr", "Cr", "Cr", "Cr", "Cr", "Cr", "Cr", "Cr", "Cr", "Cr", "Cr", "Cr", "Cr", "Cr", "Cr", "Cr", "Cr", "Cr", "Cr", "Cr", "Cr", "Cr", "Cr", "Cr", "Cr", "Cr", "Cr", "Cr", "Cr", "Cr", "Cr", "Cr", "Cr", "Cr", "Cr", "Cr", "Cr", "Cr", "Cr", "Cr", "Cr", "Cr", "Cr", "Cr", "Cr", "Cr", "Cr", "Cr", "Cr", "Cr", "Cr", "Cr", "Cr", "Cr", "Cr", "Cr", "Cr", "Cr", "Cr", "Cr", "Cr", "Cr", "Cr", "Cr", "Cr", "Cr", "Cr", "Cr", "Cr", "Cr", "Cr", "Cr", "Cr", "Cr", "Cr", "Cr", "Cr", "Cr", "Cr", "Cr", "Cr", "Cr", "Cr", "Cr"], "positions_A": [[-8.212, 7.987, 20.278], [-8.245, 10.06, 21.478], [-6.476, 8.99, 18.977], [-9.984, 11.027, 20.075], [-10.042, 13.014, 21.375], [-8.278, 12.033, 18.763], [-4.686, 7.98, 20.193], [-4.671, 10.115, 21.374], [-2.936, 9.077, 18.764], [-6.45, 11.071, 20.136], [-6.402, 13.084, 21.37], [-4.602, 12.104, 18.615], [-8.202, 14.094, 20.194], [-8.167, 16.101, 21.471], [-6.476, 15.12, 18.709], [-1.192, 7.969, 20.136], [-1.215, 10.031, 21.478], [0.599, 9.034, 18.976], [-2.921, 11.057, 20.075], [-2.961, 13.096, 21.348], [-1.139, 12.044, 18.786], [-4.691, 14.09, 20.062], [-4.675, 16.077, 21.368], [-2.925, 15.01, 18.613], [-3.175, 6.691, 16.831], [-2.098, 4.462, 16.865], [-1.069, 2.263, 16.943], [0.014, -0.028, 16.799], [-5.666, 6.526, 16.753], [-4.566, 4.288, 16.831], [-3.552, 2.029, 16.732], [-2.469, -0.199, 16.819], [-8.109, 6.289, 16.801], [-7.055, 4.068, 16.818], [-5.957, 1.834, 16.796], [-4.922, -0.395, 16.801], [-9.524, 3.889, 16.733], [-8.484, 1.624, 16.941], [-7.358, -0.633, 16.766], [-2.466, 7.933, 14.88], [-1.409, 5.696, 14.88], [-9.16, 0.407, 14.88], [-8.104, -1.831, 14.88], [-4.933, 7.73, 14.88], [-3.876, 5.492, 14.88], [-2.819, 3.255, 14.88], [-1.762, 1.017, 14.88], [-5.637, -1.627, 14.88], [-6.342, 5.289, 14.88], [-5.285, 3.051, 14.88], [-4.228, 0.814, 14.88], [-8.808, 5.085, 14.88], [-7.751, 2.848, 14.88], [-6.694, 0.61, 14.88], [0.0, 0.0, 12.866], [-9.513, 3.865, 12.866], [-8.456, 1.627, 12.866], [-7.399, -0.61, 12.866], [-2.466, -0.203, 12.866], [-3.171, 6.713, 12.866], [-2.114, 4.475, 12.866], [-1.057, 2.238, 12.866], [-4.933, -0.407, 12.866], [-5.637, 6.509, 12.866], [-4.58, 4.272, 12.866], [-3.523, 2.034, 12.866], [-8.104, 6.306, 12.866], [-7.047, 4.068, 12.866], [-5.99, 1.831, 12.866], [-8.104, -1.831, 10.871], [-8.808, 5.085, 10.871], [-7.751, 2.848, 10.871], [-6.694, 0.61, 10.871], [-1.762, 1.017, 10.871], [-2.466, 7.933, 10.871], [-1.409, 5.696, 10.871], [-9.16, 0.407, 10.871], [-4.228, 0.814, 10.871], [-4.933, 7.73, 10.871], [-3.876, 5.492, 10.871], [-2.819, 3.255, 10.871], [-5.637, -1.627, 10.871], [-6.342, 5.289, 10.871], [-5.285, 3.051, 10.871], [-7.399, -0.61, 8.876], [-8.104, 6.306, 8.876], [-7.047, 4.068, 8.876], [-5.99, 1.831, 8.876], [-1.057, 2.238, 8.876], [0.0, 0.0, 8.876], [-9.513, 3.865, 8.876], [-8.456, 1.627, 8.876], [-3.523, 2.034, 8.876], [-2.466, -0.203, 8.876], [-3.171, 6.713, 8.876], [-2.114, 4.475, 8.876], [-4.933, -0.407, 8.876], [-5.637, 6.509, 8.876], [-4.58, 4.272, 8.876], [-6.694, 0.61, 7.0], [-5.637, -1.627, 7.0], [-6.342, 5.289, 7.0], [-5.285, 3.051, 7.0], [-9.16, 0.407, 7.0], [-8.104, -1.831, 7.0], [-8.808, 5.085, 7.0], [-7.751, 2.848, 7.0], [-2.819, 3.255, 7.0], [-1.762, 1.017, 7.0], [-2.466, 7.933, 7.0], [-1.409, 5.696, 7.0], [-4.228, 0.814, 7.0], [-4.933, 7.73, 7.0], [-3.876, 5.492, 7.0]]}, "structure_after_dft": {"cell_A": [[-1.762, 9.154, 0.0], [-8.808, -3.051, 0.0], [0.0, 0.0, 28.479]], "symbols": ["Pt", "S", "S", "Pt", "S", "S", "Pt", "S", "S", "Pt", "S", "S", "Pt", "S", "S", "Pt", "S", "S", "Pt", "S", "S", "Pt", "S", "S", "Cr", "Cr", "Cr", "Cr", "Cr", "Cr", "Cr", "Cr", "Cr", "Cr", "Cr", "Cr", "Cr", "Cr", "Cr", "Cr", "Cr", "Cr", "Cr", "Cr", "Cr", "Cr", "Cr", "Cr", "Cr", "Cr", "Cr", "Cr", "Cr", "Cr", "Cr", "Cr", "Cr", "Cr", "Cr", "Cr", "Cr", "Cr", "Cr", "Cr", "Cr", "Cr", "Cr", "Cr", "Cr", "Cr", "Cr", "Cr", "Cr", "Cr", "Cr", "Cr", "Cr", "Cr", "Cr", "Cr", "Cr", "Cr", "Cr", "Cr", "Cr", "Cr", "Cr", "Cr", "Cr", "Cr", "Cr", "Cr", "Cr", "Cr", "Cr", "Cr", "Cr", "Cr", "Cr", "Cr", "Cr", "Cr", "Cr", "Cr", "Cr", "Cr", "Cr", "Cr", "Cr", "Cr", "Cr", "Cr", "Cr", "Cr"], "positions_A": [[-8.21, 7.972, 20.21], [-8.239, 10.054, 21.426], [-6.464, 8.99, 18.957], [-9.995, 11.022, 20.084], [-10.078, 13.004, 21.367], [-8.289, 12.027, 18.784], [-4.693, 7.974, 20.191], [-4.686, 10.132, 21.367], [-2.956, 9.07, 18.781], [-6.436, 11.061, 20.096], [-6.383, 13.078, 21.328], [-4.562, 12.076, 18.624], [-8.218, 14.079, 20.183], [-8.185, 16.088, 21.42], [-6.53, 15.124, 18.743], [-1.191, 7.946, 20.092], [-1.219, 10.006, 21.422], [0.586, 9.007, 18.947], [-2.931, 11.05, 20.085], [-3.0, 13.107, 21.324], [-1.143, 12.036, 18.816], [-4.696, 14.086, 19.998], [-4.671, 16.046, 21.331], [-2.888, 14.985, 18.621], [-3.188, 6.705, 16.753], [-2.106, 4.469, 16.878], [-1.04, 2.252, 16.888], [0.004, -0.034, 16.796], [-5.644, 6.515, 16.771], [-4.582, 4.295, 16.757], [-3.537, 2.063, 16.728], [-2.45, -0.189, 16.786], [-8.12, 6.278, 16.77], [-7.051, 4.046, 16.789], [-5.956, 1.844, 16.795], [-4.917, -0.382, 16.772], [-9.542, 3.86, 16.73], [-8.459, 1.607, 16.889], [-7.388, -0.617, 16.773], [-2.466, 7.933, 14.857], [-1.409, 5.696, 14.857], [-9.16, 0.407, 14.857], [-8.104, -1.831, 14.857], [-4.933, 7.73, 14.857], [-3.876, 5.492, 14.857], [-2.819, 3.255, 14.857], [-1.762, 1.017, 14.857], [-5.637, -1.627, 14.857], [-6.342, 5.289, 14.857], [-5.285, 3.051, 14.857], [-4.228, 0.814, 14.857], [-8.808, 5.085, 14.857], [-7.751, 2.848, 14.857], [-6.694, 0.61, 14.857], [0.0, 0.0, 12.872], [-9.513, 3.865, 12.872], [-8.456, 1.627, 12.872], [-7.399, -0.61, 12.872], [-2.466, -0.203, 12.872], [-3.171, 6.713, 12.872], [-2.114, 4.475, 12.872], [-1.057, 2.238, 12.872], [-4.933, -0.407, 12.872], [-5.637, 6.509, 12.872], [-4.58, 4.272, 12.872], [-3.523, 2.034, 12.872], [-8.104, 6.306, 12.872], [-7.047, 4.068, 12.872], [-5.99, 1.831, 12.872], [-8.104, -1.831, 10.892], [-8.808, 5.085, 10.892], [-7.751, 2.848, 10.892], [-6.694, 0.61, 10.892], [-1.762, 1.017, 10.892], [-2.466, 7.933, 10.892], [-1.409, 5.696, 10.892], [-9.16, 0.407, 10.892], [-4.228, 0.814, 10.892], [-4.933, 7.73, 10.892], [-3.876, 5.492, 10.892], [-2.819, 3.255, 10.892], [-5.637, -1.627, 10.892], [-6.342, 5.289, 10.892], [-5.285, 3.051, 10.892], [-7.399, -0.61, 8.897], [-8.104, 6.306, 8.897], [-7.047, 4.068, 8.897], [-5.99, 1.831, 8.897], [-1.057, 2.238, 8.897], [0.0, 0.0, 8.897], [-9.513, 3.865, 8.897], [-8.456, 1.627, 8.897], [-3.523, 2.034, 8.897], [-2.466, -0.203, 8.897], [-3.171, 6.713, 8.897], [-2.114, 4.475, 8.897], [-4.933, -0.407, 8.897], [-5.637, 6.509, 8.897], [-4.58, 4.272, 8.897], [-6.694, 0.61, 7.014], [-5.637, -1.627, 7.014], [-6.342, 5.289, 7.014], [-5.285, 3.051, 7.014], [-9.16, 0.407, 7.014], [-8.104, -1.831, 7.014], [-8.808, 5.085, 7.014], [-7.751, 2.848, 7.014], [-2.819, 3.255, 7.014], [-1.762, 1.017, 7.014], [-2.466, 7.933, 7.014], [-1.409, 5.696, 7.014], [-4.228, 0.814, 7.014], [-4.933, 7.73, 7.014], [-3.876, 5.492, 7.014]]}}], "notes_on_the_results": {"notes": ["the sheet is bound by over 2 J/m², so mixed states probably fill its gap, and the barriers only say where the free sheet's edges would lie"]}, "run_times": ["starting structure from the learned potential PET-MAD, 2 runs (99 to 114 atoms): 73 to 88 s each on 16 vCPUs (AMD EPYC).", "r²SCAN+rVV10 relaxation in our DFT code, 2 runs (99 to 114 atoms): 502 to 1,312 s each on 60 vCPUs (AMD EPYC).", "r²SCAN+rVV10 single point in our DFT code, 2 runs (99 to 114 atoms): 205 to 539 s each on 60 vCPUs (AMD EPYC).", "r²SCAN+rVV10 single points on the whole and its two parts in our DFT code, 2 runs (99 to 114 atoms): 199 to 418 s each on 60 vCPUs (Intel Xeon)."]}